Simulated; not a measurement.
{"formula": "TiCuAg", "space_group": "P4/nmm", "property": "electric field gradients and quadrupole couplings", "method": {"name": "r²SCAN", "program": "dft", "known_error": "In our tests on 74 crystals, 83 quadrupole couplings of various elements lay typically 10% from the measured ones, and within 25% four times in five, though small ones can be far off."}, "notes": ["The gradients are for atoms at rest. Vzz is the tensor's principal value of largest size. A coupling is the size of eQVzz/h, for the isotope's tabulated quadrupole moment Q (Stone, IAEA, INDC(NDS)-0833, 2021)."], "caution": "Some of these results are doubtful; see the notes after them.", "structure": {"origin_choice": 2, "cell": {"a": 2.939, "c": 10.625}, "sites": [["Ti", "2c", 0.25, 0.25, 0.0881], ["Cu", "2c", 0.25, 0.25, 0.757], ["Ag", "2c", 0.25, 0.25, 0.4041]], "relaxed_in": "r²SCAN", "starting_structure": "a calculated one from the Alexandria database"}, "values": {"sites": {"Ti": {"Vzz_1e21_V_per_m2": 0.94, "asymmetry": 0.0, "isotope": "49Ti", "quadrupole_coupling_size_MHz": 5.63, "highest_NQR_line_MHz": 1.21}, "Cu": {"Vzz_1e21_V_per_m2": -2.91, "asymmetry": 0.0, "Vzz_axis": "along c", "isotope": "63Cu", "quadrupole_coupling_size_MHz": 15.5, "highest_NQR_line_MHz": 7.75}, "Ag": {"Vzz_1e21_V_per_m2": -1.32, "asymmetry": 0.0}}}, "ground_state": {"method": "r²SCAN", "program": "dft", "energy_above_hull_meV_per_atom": 69, "magnetic_order": "none"}, "notes_on_the_results": {"notes": ["By Löwdin's projections, Cu's d orbitals hold 9.73 electrons, and dxy + dx²−y² − (dxz + dyz)/2 − dz² is −0.01, with z along the axis of Vzz. These counts move charge from anions to cations, so they compare only between sites with like neighbours, and to about 0.03 electron. A positive imbalance makes Vzz more positive, but uneven p orbitals, which aren't counted, often outweigh it.", "At Ti and Ag, a coarser mesh of k-points may change the gradient by up to a quarter, or by 0.04 × 10²¹ V/m² where it is small."]}, "run_times": {"this_property": ["r²SCAN single point with electric field gradients (6 atoms, 4,410 k-points): 14 s on 16 vCPUs (AMD EPYC).", "r²SCAN single point with electric field gradients (6 atoms, 1,936 k-points): 23 s on 4 vCPUs (AMD EPYC).", "r²SCAN single point (6 atoms, 972 k-points): 19 s on 4 vCPUs (AMD EPYC).", "Together these used 6.5 vCPU-minutes."]}}